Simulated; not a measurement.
{"formula": "Fe2B2O5", "space_group": "P-1", "property": "relaxed structure and ground state", "method": {"name": "rev-vdW-DF2", "program": "VASP 6.6.1", "in_general": "The crystal is relaxed with density functional theory in VASP, a plane-wave PAW code, using rev-vdW-DF2, a nonlocal van der Waals functional, with spin. DFT starts from a learned potential's guess (PET-MAD or PET-OMat) where that lies near the starting structure, and from the starting structure too where the guess goes far. A few collinear magnetic orders are tried wherever a moment survives, and the relaxation keeps the starting symmetry unless such an order lowers it. All this is at 0 K, for perfectly ordered crystals, without zero-point energy, spin–orbit coupling or a Hubbard U. VASP gives the energies, forces and stresses, and our own optimiser moves the atoms and the cell, with the stress corrected for the finite cutoff.", "caveats": ["This functional's exchange is a GGA's, which makes a magnetic insulator's gap far too narrow, or closes it. In our test rev-vdW-DF2 gave NiCl₂ 1.0 eV, where HSE06 gave 4.2."]}, "notes": ["This functional's exchange is a GGA's, which makes a magnetic insulator's gap far too narrow, or closes it. In our test rev-vdW-DF2 gave NiCl₂ 1.0 eV, where HSE06 gave 4.2."], "values": {"volume_Å3_per_atom": 9.65, "density_g_per_cm3": 4.08, "formation_energy_eV_per_atom": -1.818, "band_gap_eV": 0.2, "least_direct_gap_eV": 0.37, "magnetic_order": "antiferromagnetic", "net_spin_moment_μB_per_formula_unit": 0.0, "largest_atomic_spin_moment_μB": 3.36}, "structure": {"cell": {"a": 3.104, "b": 6.483, "c": 8.877, "alpha": 102.67, "beta": 88.1, "gamma": 94.58}, "sites": [["Fe", "2i", 0.2016, 0.3678, 0.1154], ["Fe", "2i", 0.2178, 0.785, 0.6745], ["B", "2i", 0.3226, 0.3079, 0.6322], ["B", "2i", 0.3481, 0.8681, 0.1662], ["O", "2i", 0.2612, 0.0723, 0.1641], ["O", "2i", 0.2469, 0.2719, 0.4798], ["O", "2i", 0.2915, 0.5021, 0.7326], ["O", "2i", 0.2654, 0.691, 0.0532], ["O", "2i", 0.4504, 0.1406, 0.6945]], "relaxed_in": "rev-vdW-DF2", "starting_structure": "a calculated one from the Materials Project", "before_relaxation": {"space_group": "P-1", "cell": {"a": 3.212, "b": 6.18, "c": 9.302, "alpha": 104.31, "beta": 90.26, "gamma": 91.57}, "sites": [["Fe", "2i", 0.241, 0.363, 0.1009], ["Fe", "2i", 0.2489, 0.7955, 0.6412], ["B", "2i", 0.3022, 0.3229, 0.6447], ["B", "2i", 0.3427, 0.8731, 0.1682], ["O", "2i", 0.2337, 0.0867, 0.178], ["O", "2i", 0.2376, 0.2768, 0.4969], ["O", "2i", 0.2536, 0.527, 0.7396], ["O", "2i", 0.2562, 0.6892, 0.0566], ["O", "2i", 0.4327, 0.1441, 0.703]]}}, "notes_on_the_results": {"notes": ["Relaxed Fe₂B₂O₅: space group P-1, 18 atoms in the primitive cell, 9.65 Å³ per atom, 4.08 g/cm³", "Neighbours: Fe1 and Fe2 have 6 O at 1.98 to 2.33 Å and 1 Fe at 2.57 Å [FeO₆ octahedron, uneven bonds, angles 61 to 106°]. B1 and B2 have 3 O at 1.35 to 1.42 Å. O1, O3 and O4 have 1 B at 1.36 to 1.38 Å and 3 Fe at 2.04 to 2.27 Å. O2 has 1 B at 1.35 Å and 2 Fe at 1.98 and 2.12 Å. O5 has 2 B at 1.41 and 1.42 Å (134° apart) and 1 Fe at 2.33 Å.", "Formation energy: −1.818 eV per atom, from ferromagnetic bcc Fe (space group Im-3m), α-rhombohedral B (space group R-3m) and O₂ molecules.", "Magnetism: antiferromagnetic, with no net moment. Spins are parallel out to 3.37 Å, and opposed in all of the Fe2–Fe2 pairs at 4.42 Å and in all at 4.69 Å. The spins form alternating (011) layers, 4.6 Å apart. The moments within atomic spheres, whose radii are about 0.4 of each atom's shortest bond and so grow with it, are Fe1 ±3.36, Fe2 ±3.32, O1 ±0.11, O2 ±0.08, O3 ±0.11, O4 ±0.09 μB.", "This is the lowest state found from 35 collinear starts. On the structure relaxed from parallel spins, rougher runs with fewer k-points give the states these energies in meV per Fe, by the share of pairs that are opposed: this order (none of Fe1–Fe2 at 2.57 Å, none of Fe1–Fe1 at 3.28 Å, all of Fe2–Fe2 at 4.42 Å and none at 4.81 Å), −12.4; none of Fe1–Fe2 at 2.57 Å, all of Fe1–Fe1 at 3.28 Å, all of Fe2–Fe2 at 4.42 Å and none at 4.81 Å, −9.3; none of Fe1–Fe2 at 2.57 Å, none of Fe1–Fe1 at 3.28 Å, all of Fe2–Fe2 at 4.42 Å and all at 4.81 Å, −8.0; parallel, 0; all of Fe1–Fe2 at 2.57 Å, none of Fe1–Fe1 at 3.28 Å, none of Fe2–Fe2 at 4.42 Å and none at 4.81 Å, +306. With the full k-points, and relaxed only where that promised a gain, this state lies 12.5 meV per Fe below parallel spins. Relaxing this order promised next to no gain, so its structure is the one to which the parallel start relaxed. The list leaves out further states, from −7.6 up.", "Band gap (rev-vdW-DF2): 0.20 eV, indirect. The least direct gap is 0.37 eV. That is in the zone of the magnetic cell, which is twice as large as the crystal's primitive cell and folds its bands."]}, "run_times": {"this_calculation": ["The learned potential PET-OMat, first guess at the structure, which DFT may not use (18 atoms): 10 s on 4 vCPUs (AMD EPYC).", "VASP, rev-vdW-DF2 single point, 45 runs: from 54 s (18 atoms, 60 k-points, light settings) to 31 min (36 atoms, 32 k-points, spin-polarised, light settings) on 32 vCPUs, summing to 6.7 h.", "The learned potential PET-OMat, finite-difference Hessian to precondition DFT's relaxation, 4 runs (18 atoms): 10 to 15 s each on 4 vCPUs (AMD EPYC), summing to 52 s.", "VASP, rev-vdW-DF2 relaxation, 4 runs (18 atoms): from 4.0 min (80 k-points, 3 steps) to 51 min (120 k-points, spin-polarised, 14 steps) on 32 vCPUs, summing to 84 min.", "VASP, rev-vdW-DF2 single point with band energies (36 atoms, 60 k-points, bands at 279 k-points, spin-polarised): 1.7 h on 32 vCPUs (AMD EPYC).", "Together these used 316 vCPU-hours."]}}